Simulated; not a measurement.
{"formula": "LaNi12B6", "space_group": "Cmc2_1", "property": "sound speeds, the Debye temperature, and rough estimates of the thermal conductivity", "method": {"name": "Christoffel's equation for sound, starting from the crystal as relaxed in r²SCAN+rVV10", "program": "dft", "run_in": "r²SCAN+rVV10", "by_quantity": ["Debye temperature, longitudinal speed of sound, transverse speed of sound: r²SCAN+rVV10, from the elastic constants"], "in_general": "The elastic constants, from strained cells in the ground state's own method, give the speeds and the Debye temperature. Cahill's model gives the conductivity of a glass, and Slack's formula a rough one for the crystal, with no scattering calculated and the anharmonicity guessed from Poisson's ratio. In our test on 51 measured crystals, with r²SCAN's elastic constants, Slack's was typically off by a factor of 2.6, either way. The ground state's own program gives the stresses. Our own scripts fit the elastic constants to them, and apply the published formulas."}, "values": {"longitudinal_sound_speed_of_a_polycrystal_in_km/s": 6.65, "shear_sound_speed_of_a_polycrystal_in_km/s": 3.63, "Debye_mean_of_the_sound_speeds_in_km/s": 4.04, "highest_sound_speed_in_any_direction_in_km/s": 6.83, "lowest_sound_speed_in_any_direction_in_km/s": 3.25, "acoustic_impedance_of_a_polycrystal_in_MRayl": 52.4, "Debye_temperature_from_the_elastic_constants_in_K": 558, "least_lattice_thermal_conductivity_at_300_K_by_Cahill's_model_in_W/(m_K)": 1.33, "lattice_thermal_conductivity_at_300_K_by_Slack's_formula_in_W/(m_K)": null}, "structure": {"cell": {"a": 9.515, "b": 7.332, "c": 10.97}, "sites": [["La", "4a", 0, 0.1676, -0.0007], ["Ni", "4a", 0, 0.224, 0.3993], ["Ni", "4a", 0, 0.4298, 0.5839], ["Ni", "8b", 0.1337, 0.0126, 0.2436], ["Ni", "8b", 0.1331, 0.3286, 0.7636], ["Ni", "8b", 0.1327, 0.3416, 0.225], ["Ni", "8b", 0.1816, 0.1888, 0.5624], ["Ni", "8b", 0.1899, 0.4655, 0.4322], ["B", "4a", 0, 0.1642, 0.6677], ["B", "4a", 0, 0.486, 0.3374], ["B", "8b", 0.2058, 0.1911, 0.3779], ["B", "8b", 0.2132, 0.464, 0.6131]], "relaxed_in": "r²SCAN+rVV10", "starting_structure": "a measured one from the Crystallography Open Database"}, "notes_on_the_results": {"notes": ["Sound, from the elastic constants by the DFT code's r²SCAN+rVV10: in a polycrystal 6.65 km/s lengthwise and 3.63 in shear, from a bulk modulus of 210 GPa, a shear modulus of 104 GPa and a density of 7.88 g/cm³. Its acoustic impedance is 52.4 MRayl.", "The three waves' speeds in km/s are 6.83, 3.76 and 3.25 along a; 6.83, 3.73 and 3.25 along b; 6.52, 3.76 and 3.73 along c. Over all directions they range from 3.25 to 6.83.", "Debye temperature: 558 K, from a mean speed of 4.04 km/s, which is over the single crystal's directions and weights the slowest waves most.", "Cahill's model gives 1.33 W/(m K) at 300 K for the conductivity that its lattice would have as a glass, which is roughly the least that it could have.", "In r²SCAN+rVV10 it is a metal, whose electrons carry and scatter heat, so Slack's estimate is left out."]}, "run_times": {"this_calculation": ["r²SCAN+rVV10 relaxation in a fixed cell for the elastic constants, 6 runs (38 atoms, 600 k-points, 6 steps): 25 to 47 min each on 16 vCPUs (AMD EPYC), summing to 3.3 h."]}}